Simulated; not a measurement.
{"series": "S, at the dangling bond that H114 leaves in a stack of HfO₂/SiO₂ on Si(001), and in stacks of the same bonding, by the channel's share of Ge", "what_changes": "the channel's share of Ge", "about": "These values are gathered from the members' own records, and the series may have further members that aren't given here. A pair of members is compared in the methods that have both. The methods disagree on it if two put it in opposite orders, each by more than any stated margin, and it's otherwise too close to tell if one is within that margin. Signs are counted likewise. A percentage is null where the mean size is within the margin. Agreement between methods doesn't show that they're right.", "quantities": [{"quantity": "the binding energy against the free atoms or radicals, in eV, with the Fermi level at mid-gap in the material that each member names", "methods_and_checks": [{"for": ["0%: a dangling bond on Si, backed by two Si and one O, with Si"], "about": "Plane-wave PAW DFT, with waves that fade out about a cutoff of 510 eV and end at 561, the one k-point (¼, ¼, ¼) and 0.01 eV of Gaussian smearing. The meta-GGA r²SCAN and the screened hybrid HSE06 each relaxed all the atoms, at a fixed lattice. The learned potential PET-MAD proposed the forms. Each defect is in its lowest held charge, and a group such as OH is whole unless a note says otherwise. A layer's band edges are calculated apart, in the same functional on a k-mesh, and lined up by the potential at its inner atoms. They are the bulk material's, and lack a thin layer's confinement, though a monolayer's are those of the lone sheet. A crystal's have r²SCAN's shift from spin–orbit coupling, which nothing else has, and a glass's lie in the tails of its bands. Against 10 measured activation energies of H₂'s reaction with dangling bonds and of the H's loss, with zero-point terms, HSE06 was 0.35 eV off on average (16% of their size). That missed our marks, but beat predicting no change between like cases. The others' mean misses were: HISS 0.36 eV (17%), r²SCAN 0.39 eV (18%). At the Si and Ge of a channel, its barriers counted from H₂ in the gas were on average 0.33 eV too low (21%), and its energies to free an H atom 0.48 eV too high (18%). Some of the measured barriers count from H₂ dissolved in the oxide, which could move that first error by 0.1 eV (6%) either way. Those are all in Si, SiGe, SiC or SiO₂, and no other material's, passivant's or step's energy was checked. r²SCAN's anharmonic X–H stretches were on average 2.6% from 12 measured ones, some of them on free surfaces. That failed our check, as it did no better between like cases than predicting no change. Against 10 measured levels of dangling bonds at Si and SiC under SiO₂, HSE06 was 0.58 eV off on average (28% of the gap). That failed our check, as it did no better between like cases than predicting no change. On Si its +1/0 levels were on average 0.31 eV too low (28%), and its 0/−1 levels 0.13 eV too high (12%). On SiC those of a C adatom over a second-layer C, which may not be the measured centre, were 2.01 eV too high (62%). Against 46 measured levels of main-group defects in bulk crystals, placed in the middle of such stacks' channels, HSE06 gave a value for 43, and was 0.13 eV off on average (7% of the gap). That missed our marks, but beat predicting no change between like cases. Against 24 measured levels of transition metals placed likewise, HSE06 was 0.18 eV off on average (13% of the gap). That passed our check. Against 9 measured levels in insulators, which are less surely assigned, HSE06 gave a value for 7, and was 0.54 eV off on average (8% of the insulator's calculated gap), mostly too low. That missed our marks, but beat predicting no change between like cases. Against 36 measured valence offsets at insulators, HSE06 was 0.73 eV off on average (36% of their size), mostly too low. That missed our marks, but beat predicting no change between like cases. HSE06's isotropic hyperfine couplings were a median of 22% from 9 measured ones. That missed our marks, but beat predicting no change between like cases. For HfO₂/SiO₂ on Si(001), the HSE06 barrier for holes from Si into amorphous SiO₂, as a mean over its interfaces, is 0.61 eV (14%) under the median of 4 laboratories' measurements. For HfO₂/SiO₂ on Si(001), the HSE06 barrier for holes from amorphous HfO₂ into amorphous SiO₂, as a mean over its interfaces, is 0.54 eV (53%) under the median of 2 laboratories' measurements. For HfO₂/SiO₂ on Si(001), the HSE06 barrier for electrons from the valence edge of Si into amorphous SiO₂, as a mean over its interfaces, is 0.63 eV (15%) under the median of 2 laboratories' measurements. "}, {"for": ["25%: a dangling bond on Si, backed by two Ge and one O, with Si₀.₇₅Ge₀.₂₅"], "about": "Plane-wave PAW DFT, with waves that fade out about a cutoff of 510 eV and end at 561, the one k-point (¼, ¼, ¼) and 0.01 eV of Gaussian smearing. The meta-GGA r²SCAN and the screened hybrid HSE06 each relaxed all the atoms, at a fixed lattice. The learned potential PET-MAD proposed the forms. Each defect is in its lowest held charge, and a group such as OH is whole unless a note says otherwise. A layer's band edges are calculated apart, in the same functional on a k-mesh, and lined up by the potential at its inner atoms. They are the bulk material's, and lack a thin layer's confinement, though a monolayer's are those of the lone sheet. A crystal's have r²SCAN's shift from spin–orbit coupling, which nothing else has, and a glass's lie in the tails of its bands. Against 10 measured activation energies of H₂'s reaction with dangling bonds and of the H's loss, with zero-point terms, HSE06 was 0.35 eV off on average (16% of their size). That missed our marks, but beat predicting no change between like cases. The others' mean misses were: HISS 0.36 eV (17%), r²SCAN 0.39 eV (18%). At the Si and Ge of a channel, its barriers counted from H₂ in the gas were on average 0.33 eV too low (21%), and its energies to free an H atom 0.48 eV too high (18%). Some of the measured barriers count from H₂ dissolved in the oxide, which could move that first error by 0.1 eV (6%) either way. Those are all in Si, SiGe, SiC or SiO₂, and no other material's, passivant's or step's energy was checked. r²SCAN's anharmonic X–H stretches were on average 2.6% from 12 measured ones, some of them on free surfaces. That failed our check, as it did no better between like cases than predicting no change. Against 10 measured levels of dangling bonds at Si and SiC under SiO₂, HSE06 was 0.58 eV off on average (28% of the gap). That failed our check, as it did no better between like cases than predicting no change. On Si its +1/0 levels were on average 0.31 eV too low (28%), and its 0/−1 levels 0.13 eV too high (12%). On SiC those of a C adatom over a second-layer C, which may not be the measured centre, were 2.01 eV too high (62%). Against 46 measured levels of main-group defects in bulk crystals, placed in the middle of such stacks' channels, HSE06 gave a value for 43, and was 0.13 eV off on average (7% of the gap). That missed our marks, but beat predicting no change between like cases. Against 24 measured levels of transition metals placed likewise, HSE06 was 0.18 eV off on average (13% of the gap). That passed our check. Against 9 measured levels in insulators, which are less surely assigned, HSE06 gave a value for 7, and was 0.54 eV off on average (8% of the insulator's calculated gap), mostly too low. That missed our marks, but beat predicting no change between like cases. Against 36 measured valence offsets at insulators, HSE06 was 0.73 eV off on average (36% of their size), mostly too low. That missed our marks, but beat predicting no change between like cases. HSE06's isotropic hyperfine couplings were a median of 22% from 9 measured ones. That missed our marks, but beat predicting no change between like cases. For HfO₂/SiO₂ on Si₀.₇₅Ge₀.₂₅(001), the HSE06 barrier for holes from amorphous HfO₂ into amorphous SiO₂, as a mean over its interfaces, is 0.54 eV (53%) under the median of 2 laboratories' measurements. "}], "members": [{"member": "0%: a dangling bond on Si, backed by two Si and one O, with Si", "note": "At mid-gap HSE06 has the charge 0 when bare, and −1 with the passivant. The stack was built round an H atom at this site, so a larger passivant may have less room than one that was there as the insulator grew. In HSE06 the passivant isn't only a cap, as it also bonds to other atoms: in charge +1 and 0, Si7. Such a charge's energies aren't those of one bond. With the passivant: In charge 0 the atoms ended in different forms in HSE06 and r²SCAN, so part of their difference is one of structure. With the passivant: In HSE06's charge +1 and 0 the defect's rebonding has left Si16 short of a bond, about 6 Å away and 1.9 Å into the Si from interface 4, the lower (001) face of Si under SiO₂. In charge 0 an unpaired electron is centred there. A carrier on such an atom counts as staying at the defect, but the place given and the model of the images don't follow it there. ", "HSE06": 4.11, "HISS": 3.98, "r²SCAN": 4.45}, {"member": "25%: a dangling bond on Si, backed by two Ge and one O, with Si₀.₇₅Ge₀.₂₅", "note": "At mid-gap HSE06 has the charge 0 when bare, and −1 with the passivant. The stack was built round an H atom at this site, so a larger passivant may have less room than one that was there as the insulator grew.", "HSE06": 4.41, "HISS": 4.27, "r²SCAN": 4.74}], "agreement": {"margin": 0.05, "all methods": {"on_each_member's_sign": {"agree": 2, "disagree": 0}, "on_each_pair's_order": {"agree": 1, "disagree": 0}}, "HISS against HSE06": {"on_each_member's_sign": {"agree": 2, "disagree": 0}, "on_each_pair's_order": {"agree": 1, "disagree": 0}, "mean_difference": -0.135, "mean_absolute_difference_as_percent_of_the_mean_size": 3.2, "mean_absolute_difference_in_changes_between_members_as_percent_of_their_mean_size": 3.3}, "r²SCAN against HSE06": {"on_each_member's_sign": {"agree": 2, "disagree": 0}, "on_each_pair's_order": {"agree": 1, "disagree": 0}, "mean_difference": 0.335, "mean_absolute_difference_as_percent_of_the_mean_size": 7.9, "mean_absolute_difference_in_changes_between_members_as_percent_of_their_mean_size": 3.3}}}, {"quantity": "the energy that passivation takes up, in eV, with atoms exchanged with their elements and the Fermi level at mid-gap in the material that each member names", "methods_and_checks": [{"for": ["0%: a dangling bond on Si, backed by two Si and one O, with Si"], "about": "Plane-wave PAW DFT, with waves that fade out about a cutoff of 510 eV and end at 561, the one k-point (¼, ¼, ¼) and 0.01 eV of Gaussian smearing. The meta-GGA r²SCAN and the screened hybrid HSE06 each relaxed all the atoms, at a fixed lattice. The learned potential PET-MAD proposed the forms. Each defect is in its lowest held charge, and a group such as OH is whole unless a note says otherwise. A layer's band edges are calculated apart, in the same functional on a k-mesh, and lined up by the potential at its inner atoms. They are the bulk material's, and lack a thin layer's confinement, though a monolayer's are those of the lone sheet. A crystal's have r²SCAN's shift from spin–orbit coupling, which nothing else has, and a glass's lie in the tails of its bands. Against 10 measured activation energies of H₂'s reaction with dangling bonds and of the H's loss, with zero-point terms, HSE06 was 0.35 eV off on average (16% of their size). That missed our marks, but beat predicting no change between like cases. The others' mean misses were: HISS 0.36 eV (17%), r²SCAN 0.39 eV (18%). At the Si and Ge of a channel, its barriers counted from H₂ in the gas were on average 0.33 eV too low (21%), and its energies to free an H atom 0.48 eV too high (18%). Some of the measured barriers count from H₂ dissolved in the oxide, which could move that first error by 0.1 eV (6%) either way. Those are all in Si, SiGe, SiC or SiO₂, and no other material's, passivant's or step's energy was checked. r²SCAN's anharmonic X–H stretches were on average 2.6% from 12 measured ones, some of them on free surfaces. That failed our check, as it did no better between like cases than predicting no change. Against 10 measured levels of dangling bonds at Si and SiC under SiO₂, HSE06 was 0.58 eV off on average (28% of the gap). That failed our check, as it did no better between like cases than predicting no change. On Si its +1/0 levels were on average 0.31 eV too low (28%), and its 0/−1 levels 0.13 eV too high (12%). On SiC those of a C adatom over a second-layer C, which may not be the measured centre, were 2.01 eV too high (62%). Against 46 measured levels of main-group defects in bulk crystals, placed in the middle of such stacks' channels, HSE06 gave a value for 43, and was 0.13 eV off on average (7% of the gap). That missed our marks, but beat predicting no change between like cases. Against 24 measured levels of transition metals placed likewise, HSE06 was 0.18 eV off on average (13% of the gap). That passed our check. Against 9 measured levels in insulators, which are less surely assigned, HSE06 gave a value for 7, and was 0.54 eV off on average (8% of the insulator's calculated gap), mostly too low. That missed our marks, but beat predicting no change between like cases. Against 36 measured valence offsets at insulators, HSE06 was 0.73 eV off on average (36% of their size), mostly too low. That missed our marks, but beat predicting no change between like cases. HSE06's isotropic hyperfine couplings were a median of 22% from 9 measured ones. That missed our marks, but beat predicting no change between like cases. For HfO₂/SiO₂ on Si(001), the HSE06 barrier for holes from Si into amorphous SiO₂, as a mean over its interfaces, is 0.61 eV (14%) under the median of 4 laboratories' measurements. For HfO₂/SiO₂ on Si(001), the HSE06 barrier for holes from amorphous HfO₂ into amorphous SiO₂, as a mean over its interfaces, is 0.54 eV (53%) under the median of 2 laboratories' measurements. For HfO₂/SiO₂ on Si(001), the HSE06 barrier for electrons from the valence edge of Si into amorphous SiO₂, as a mean over its interfaces, is 0.63 eV (15%) under the median of 2 laboratories' measurements. "}, {"for": ["25%: a dangling bond on Si, backed by two Ge and one O, with Si₀.₇₅Ge₀.₂₅"], "about": "Plane-wave PAW DFT, with waves that fade out about a cutoff of 510 eV and end at 561, the one k-point (¼, ¼, ¼) and 0.01 eV of Gaussian smearing. The meta-GGA r²SCAN and the screened hybrid HSE06 each relaxed all the atoms, at a fixed lattice. The learned potential PET-MAD proposed the forms. Each defect is in its lowest held charge, and a group such as OH is whole unless a note says otherwise. A layer's band edges are calculated apart, in the same functional on a k-mesh, and lined up by the potential at its inner atoms. They are the bulk material's, and lack a thin layer's confinement, though a monolayer's are those of the lone sheet. A crystal's have r²SCAN's shift from spin–orbit coupling, which nothing else has, and a glass's lie in the tails of its bands. Against 10 measured activation energies of H₂'s reaction with dangling bonds and of the H's loss, with zero-point terms, HSE06 was 0.35 eV off on average (16% of their size). That missed our marks, but beat predicting no change between like cases. The others' mean misses were: HISS 0.36 eV (17%), r²SCAN 0.39 eV (18%). At the Si and Ge of a channel, its barriers counted from H₂ in the gas were on average 0.33 eV too low (21%), and its energies to free an H atom 0.48 eV too high (18%). Some of the measured barriers count from H₂ dissolved in the oxide, which could move that first error by 0.1 eV (6%) either way. Those are all in Si, SiGe, SiC or SiO₂, and no other material's, passivant's or step's energy was checked. r²SCAN's anharmonic X–H stretches were on average 2.6% from 12 measured ones, some of them on free surfaces. That failed our check, as it did no better between like cases than predicting no change. Against 10 measured levels of dangling bonds at Si and SiC under SiO₂, HSE06 was 0.58 eV off on average (28% of the gap). That failed our check, as it did no better between like cases than predicting no change. On Si its +1/0 levels were on average 0.31 eV too low (28%), and its 0/−1 levels 0.13 eV too high (12%). On SiC those of a C adatom over a second-layer C, which may not be the measured centre, were 2.01 eV too high (62%). Against 46 measured levels of main-group defects in bulk crystals, placed in the middle of such stacks' channels, HSE06 gave a value for 43, and was 0.13 eV off on average (7% of the gap). That missed our marks, but beat predicting no change between like cases. Against 24 measured levels of transition metals placed likewise, HSE06 was 0.18 eV off on average (13% of the gap). That passed our check. Against 9 measured levels in insulators, which are less surely assigned, HSE06 gave a value for 7, and was 0.54 eV off on average (8% of the insulator's calculated gap), mostly too low. That missed our marks, but beat predicting no change between like cases. Against 36 measured valence offsets at insulators, HSE06 was 0.73 eV off on average (36% of their size), mostly too low. That missed our marks, but beat predicting no change between like cases. HSE06's isotropic hyperfine couplings were a median of 22% from 9 measured ones. That missed our marks, but beat predicting no change between like cases. For HfO₂/SiO₂ on Si₀.₇₅Ge₀.₂₅(001), the HSE06 barrier for holes from amorphous HfO₂ into amorphous SiO₂, as a mean over its interfaces, is 0.54 eV (53%) under the median of 2 laboratories' measurements. "}], "members": [{"member": "0%: a dangling bond on Si, backed by two Si and one O, with Si", "note": "At mid-gap HSE06 has the charge 0 when bare, and −1 with the passivant. The stack was built round an H atom at this site, so a larger passivant may have less room than one that was there as the insulator grew. In HSE06 the passivant isn't only a cap, as it also bonds to other atoms: in charge +1 and 0, Si7. Such a charge's energies aren't those of one bond. With the passivant: In charge 0 the atoms ended in different forms in HSE06 and r²SCAN, so part of their difference is one of structure. With the passivant: In HSE06's charge +1 and 0 the defect's rebonding has left Si16 short of a bond, about 6 Å away and 1.9 Å into the Si from interface 4, the lower (001) face of Si under SiO₂. In charge 0 an unpaired electron is centred there. A carrier on such an atom counts as staying at the defect, but the place given and the model of the images don't follow it there. ", "HSE06": -1.27, "HISS": -1.29, "r²SCAN": -1.5}, {"member": "25%: a dangling bond on Si, backed by two Ge and one O, with Si₀.₇₅Ge₀.₂₅", "note": "At mid-gap HSE06 has the charge 0 when bare, and −1 with the passivant. The stack was built round an H atom at this site, so a larger passivant may have less room than one that was there as the insulator grew.", "HSE06": -1.57, "HISS": -1.58, "r²SCAN": -1.79}], "agreement": {"margin": 0.05, "all methods": {"on_each_member's_sign": {"agree": 2, "disagree": 0}, "on_each_pair's_order": {"agree": 1, "disagree": 0}}, "HISS against HSE06": {"on_each_member's_sign": {"agree": 2, "disagree": 0}, "on_each_pair's_order": {"agree": 1, "disagree": 0}, "mean_difference": -0.015, "mean_absolute_difference_as_percent_of_the_mean_size": 1.1, "mean_absolute_difference_in_changes_between_members_as_percent_of_their_mean_size": 3.3}, "r²SCAN against HSE06": {"on_each_member's_sign": {"agree": 2, "disagree": 0}, "on_each_pair's_order": {"agree": 1, "disagree": 0}, "mean_difference": -0.225, "mean_absolute_difference_as_percent_of_the_mean_size": 15.8, "mean_absolute_difference_in_changes_between_members_as_percent_of_their_mean_size": 3.3}}}, {"quantity": "the level 0/−1 with the passivant, in eV over the valence edge of the material that each member names", "methods_and_checks": [{"for": ["0%: a dangling bond on Si, backed by two Si and one O, with Si"], "about": "Plane-wave PAW DFT, with waves that fade out about a cutoff of 510 eV and end at 561, the one k-point (¼, ¼, ¼) and 0.01 eV of Gaussian smearing. The meta-GGA r²SCAN and the screened hybrid HSE06 each relaxed all the atoms, at a fixed lattice. The learned potential PET-MAD proposed the forms. Each defect is in its lowest held charge, and a group such as OH is whole unless a note says otherwise. A layer's band edges are calculated apart, in the same functional on a k-mesh, and lined up by the potential at its inner atoms. They are the bulk material's, and lack a thin layer's confinement, though a monolayer's are those of the lone sheet. A crystal's have r²SCAN's shift from spin–orbit coupling, which nothing else has, and a glass's lie in the tails of its bands. Against 10 measured activation energies of H₂'s reaction with dangling bonds and of the H's loss, with zero-point terms, HSE06 was 0.35 eV off on average (16% of their size). That missed our marks, but beat predicting no change between like cases. The others' mean misses were: HISS 0.36 eV (17%), r²SCAN 0.39 eV (18%). At the Si and Ge of a channel, its barriers counted from H₂ in the gas were on average 0.33 eV too low (21%), and its energies to free an H atom 0.48 eV too high (18%). Some of the measured barriers count from H₂ dissolved in the oxide, which could move that first error by 0.1 eV (6%) either way. Those are all in Si, SiGe, SiC or SiO₂, and no other material's, passivant's or step's energy was checked. r²SCAN's anharmonic X–H stretches were on average 2.6% from 12 measured ones, some of them on free surfaces. That failed our check, as it did no better between like cases than predicting no change. Against 10 measured levels of dangling bonds at Si and SiC under SiO₂, HSE06 was 0.58 eV off on average (28% of the gap). That failed our check, as it did no better between like cases than predicting no change. On Si its +1/0 levels were on average 0.31 eV too low (28%), and its 0/−1 levels 0.13 eV too high (12%). On SiC those of a C adatom over a second-layer C, which may not be the measured centre, were 2.01 eV too high (62%). Against 46 measured levels of main-group defects in bulk crystals, placed in the middle of such stacks' channels, HSE06 gave a value for 43, and was 0.13 eV off on average (7% of the gap). That missed our marks, but beat predicting no change between like cases. Against 24 measured levels of transition metals placed likewise, HSE06 was 0.18 eV off on average (13% of the gap). That passed our check. Against 9 measured levels in insulators, which are less surely assigned, HSE06 gave a value for 7, and was 0.54 eV off on average (8% of the insulator's calculated gap), mostly too low. That missed our marks, but beat predicting no change between like cases. Against 36 measured valence offsets at insulators, HSE06 was 0.73 eV off on average (36% of their size), mostly too low. That missed our marks, but beat predicting no change between like cases. HSE06's isotropic hyperfine couplings were a median of 22% from 9 measured ones. That missed our marks, but beat predicting no change between like cases. For HfO₂/SiO₂ on Si(001), the HSE06 barrier for holes from Si into amorphous SiO₂, as a mean over its interfaces, is 0.61 eV (14%) under the median of 4 laboratories' measurements. For HfO₂/SiO₂ on Si(001), the HSE06 barrier for holes from amorphous HfO₂ into amorphous SiO₂, as a mean over its interfaces, is 0.54 eV (53%) under the median of 2 laboratories' measurements. For HfO₂/SiO₂ on Si(001), the HSE06 barrier for electrons from the valence edge of Si into amorphous SiO₂, as a mean over its interfaces, is 0.63 eV (15%) under the median of 2 laboratories' measurements. "}, {"for": ["25%: a dangling bond on Si, backed by two Ge and one O, with Si₀.₇₅Ge₀.₂₅"], "about": "Plane-wave PAW DFT, with waves that fade out about a cutoff of 510 eV and end at 561, the one k-point (¼, ¼, ¼) and 0.01 eV of Gaussian smearing. The meta-GGA r²SCAN and the screened hybrid HSE06 each relaxed all the atoms, at a fixed lattice. The learned potential PET-MAD proposed the forms. Each defect is in its lowest held charge, and a group such as OH is whole unless a note says otherwise. A layer's band edges are calculated apart, in the same functional on a k-mesh, and lined up by the potential at its inner atoms. They are the bulk material's, and lack a thin layer's confinement, though a monolayer's are those of the lone sheet. A crystal's have r²SCAN's shift from spin–orbit coupling, which nothing else has, and a glass's lie in the tails of its bands. Against 10 measured activation energies of H₂'s reaction with dangling bonds and of the H's loss, with zero-point terms, HSE06 was 0.35 eV off on average (16% of their size). That missed our marks, but beat predicting no change between like cases. The others' mean misses were: HISS 0.36 eV (17%), r²SCAN 0.39 eV (18%). At the Si and Ge of a channel, its barriers counted from H₂ in the gas were on average 0.33 eV too low (21%), and its energies to free an H atom 0.48 eV too high (18%). Some of the measured barriers count from H₂ dissolved in the oxide, which could move that first error by 0.1 eV (6%) either way. Those are all in Si, SiGe, SiC or SiO₂, and no other material's, passivant's or step's energy was checked. r²SCAN's anharmonic X–H stretches were on average 2.6% from 12 measured ones, some of them on free surfaces. That failed our check, as it did no better between like cases than predicting no change. Against 10 measured levels of dangling bonds at Si and SiC under SiO₂, HSE06 was 0.58 eV off on average (28% of the gap). That failed our check, as it did no better between like cases than predicting no change. On Si its +1/0 levels were on average 0.31 eV too low (28%), and its 0/−1 levels 0.13 eV too high (12%). On SiC those of a C adatom over a second-layer C, which may not be the measured centre, were 2.01 eV too high (62%). Against 46 measured levels of main-group defects in bulk crystals, placed in the middle of such stacks' channels, HSE06 gave a value for 43, and was 0.13 eV off on average (7% of the gap). That missed our marks, but beat predicting no change between like cases. Against 24 measured levels of transition metals placed likewise, HSE06 was 0.18 eV off on average (13% of the gap). That passed our check. Against 9 measured levels in insulators, which are less surely assigned, HSE06 gave a value for 7, and was 0.54 eV off on average (8% of the insulator's calculated gap), mostly too low. That missed our marks, but beat predicting no change between like cases. Against 36 measured valence offsets at insulators, HSE06 was 0.73 eV off on average (36% of their size), mostly too low. That missed our marks, but beat predicting no change between like cases. HSE06's isotropic hyperfine couplings were a median of 22% from 9 measured ones. That missed our marks, but beat predicting no change between like cases. For HfO₂/SiO₂ on Si₀.₇₅Ge₀.₂₅(001), the HSE06 barrier for holes from amorphous HfO₂ into amorphous SiO₂, as a mean over its interfaces, is 0.54 eV (53%) under the median of 2 laboratories' measurements. "}], "members": [{"member": "0%: a dangling bond on Si, backed by two Si and one O, with Si", "note": "The stack was built round an H atom at this site, so a larger passivant may have less room than one that was there as the insulator grew. In HSE06 the passivant isn't only a cap, as it also bonds to other atoms: in charge +1 and 0, Si7. Such a charge's energies aren't those of one bond. With the passivant: In charge 0 the atoms ended in different forms in HSE06 and r²SCAN, so part of their difference is one of structure. With the passivant: In HSE06's charge +1 and 0 the defect's rebonding has left Si16 short of a bond, about 6 Å away and 1.9 Å into the Si from interface 4, the lower (001) face of Si under SiO₂. In charge 0 an unpaired electron is centred there. A carrier on such an atom counts as staying at the defect, but the place given and the model of the images don't follow it there. ", "HSE06": 0.29, "HISS": 0.49, "TASK": -0.35, "r²SCAN": 0.08}, {"member": "25%: a dangling bond on Si, backed by two Ge and one O, with Si₀.₇₅Ge₀.₂₅", "note": "The stack was built round an H atom at this site, so a larger passivant may have less room than one that was there as the insulator grew.", "HSE06": 0.02, "HISS": 0.06}], "agreement": {"margin": 0.05, "HISS against HSE06": {"on_each_member's_sign": {"agree": 1, "disagree": 0, "too_close_to_tell": 1}, "on_each_pair's_order": {"agree": 1, "disagree": 0}, "mean_difference": 0.12, "mean_absolute_difference_as_percent_of_the_mean_size": 77.4, "mean_absolute_difference_in_changes_between_members_as_percent_of_their_mean_size": 59.3}}}]}